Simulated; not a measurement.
{"formula": "Ca2Mg(NO3)6·12H2O", "space_group": "R-3", "property": "band gap", "method": {"name": "HSE06, without phonons or spin–orbit coupling, but for the values that name the coupling", "program": "dft", "known_error": "In our tests on crystals of molecules or rare-gas atoms, HSE06's gap was 2 to 4.6 eV narrower than our G₀W₀'s and 3.8 narrower than one measured band gap, though 0.3 above one edge of absorption."}, "notes": ["The nitrate ion also absorbs light near 4.1 eV, by an excitation within the ion, which a band gap leaves out (in water at 303 nm: Holliman et al., 2017, Sci. Rep. 7, 11105)."], "values": {"band_gap_eV": 5.83, "gap_type": "direct", "valence_top_at": "Γ", "conduction_bottom_at": "Γ", "least_direct_gap_eV": 5.83, "band_gap_with_spin_orbit_eV": 5.83}, "structure": {"cell": {"a": 10.261, "c": 19.243}, "sites": [["Ca", "6c", 0, 0, 0.2843], ["Mg", "3a", 0, 0, 0], ["N", "18f", 0.0537, 0.4618, 0.882], ["H", "18f", 0.0082, 0.2198, 0.3821], ["H", "18f", 0.0444, 0.5156, 0.6374], ["H", "18f", 0.0769, 0.2175, 0.5955], ["H", "18f", 0.0877, 0.8714, 0.8968], ["O", "18f", 0.026, 0.8463, 0.8073], ["O", "18f", 0.0278, 0.7594, 0.4756], ["O", "18f", 0.0555, 0.5429, 0.9319], ["O", "18f", 0.0801, 0.8705, 0.6362], ["O", "18f", 0.0846, 0.1971, 0.9432]], "relaxed_in": "r²SCAN+rVV10", "starting_structure": "a calculated one from the Materials Cloud three-dimensional crystals database, as copied in the data set Massive Atomic Diversity"}, "ground_state": {"method": "r²SCAN+rVV10", "program": "dft", "energy_above_hull_meV_per_atom": 0, "band_gap_eV": 4.32, "magnetic_order": "none"}, "notes_on_the_results": {"notes": ["Spin–orbit coupling doesn't change the gap in r²SCAN on this structure, and so is taken not to change HSE06's."]}, "run_times": {"this_property": ["HSE06 single point with band energies (63 atoms, 16 k-points, bands at 3 k-points): 31 s on 16 vCPUs (Intel Xeon 6975P-C).", "r²SCAN single point, 2 runs (63 atoms): 8 s (3×3×3 k-mesh) and 10 s (81 k-points) on 16 vCPUs (Intel Xeon).", "r²SCAN single point with band energies, 2 runs (63 atoms, 3×3×3 k-mesh): 19 s (bands at 22 k-points) and 22 s (bands at 35 k-points) on 16 vCPUs (Intel Xeon).", "r²SCAN+SOC single point with band energies (63 atoms, 3×3×3 k-mesh, with a search for the band edges over many further k-points): 18 s on 16 vCPUs (AMD EPYC).", "Together these used 29 vCPU-minutes.", "Of these, the runs added for a study of the band edges with spin–orbit coupling (methods run: r²SCAN, r²SCAN+SOC) used 21 vCPU-minutes.", "A calculation may also rest on runs that weren't added for it."]}}